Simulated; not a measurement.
{"formula": "Sr2Pt3O8", "space_group": "R-3m", "property": "infrared spectrum", "method": {"name": "r²SCAN, from the harmonic vibrations at Γ and the Born charges", "program": "dft", "known_error": "In our tests of r²SCAN on 200 measured infrared and Raman lines of 41 crystals, half of the frequencies were within 1.6% and nine in ten within 7%, soft ones worst, but no intensity was compared with a measurement."}, "notes": ["By symmetry, the optical modes are 4A1g + 5Eg, seen in Raman spectra alone; 5A2u + 7Eu, seen in infrared spectra alone; and 2A1u + A2g, seen in neither.", "Only a few kinds of bond are examined in naming a mode's motion, so it may also stretch others.", "The lines are at their harmonic, transverse frequencies. Stability away from Γ wasn't calculated. Intensities are areas, averaged over directions and for a mole of the formula as it's written. A relative one has the largest as 100, and is null where symmetry forbids the line. Brackets give the direction of the field that is absorbed. Only the main shares of the kinetic energy are given.", "The values leave out spin–orbit coupling."], "caution": "The crystal's structure or ground state is in some doubt; see the notes after the results.", "values": {"infrared_active_lines": 12, "strongest_line_cm-1": 511, "its_intensity_km_per_mol": 4150, "total_intensity_km_per_mol": 6770, "highest_polar_longitudinal_frequency_cm-1": 658, "lines": [{"frequency_cm-1": 128, "symmetry": "A1u", "relative_intensity": null, "raman_active": false, "kinetic_energy": "Pt 87%"}, {"frequency_cm-1": 140, "symmetry": "A1g", "relative_intensity": null, "raman_active": true, "kinetic_energy": "Sr 97%"}, {"frequency_cm-1": 140, "symmetry": "Eu (⊥ c)", "relative_intensity": 2, "raman_active": false, "kinetic_energy": "Sr 66%, Pt 29%"}, {"frequency_cm-1": 154, "symmetry": "Eu (⊥ c)", "relative_intensity": 0, "raman_active": false, "kinetic_energy": "Pt 83%"}, {"frequency_cm-1": 172, "symmetry": "Eg", "relative_intensity": null, "raman_active": true, "kinetic_energy": "Sr 99%"}, {"frequency_cm-1": 173, "symmetry": "A2u (∥ c)", "relative_intensity": 7, "raman_active": false, "kinetic_energy": "Sr 78%, Pt 20%"}, {"frequency_cm-1": 240, "symmetry": "Eu (⊥ c)", "relative_intensity": 3, "raman_active": false, "kinetic_energy": "Pt 93%"}, {"frequency_cm-1": 260, "symmetry": "Eg", "relative_intensity": null, "raman_active": true, "kinetic_energy": "O 100%"}, {"frequency_cm-1": 287, "symmetry": "A2u (∥ c)", "relative_intensity": 0, "raman_active": false, "kinetic_energy": "Pt 92%"}, {"frequency_cm-1": 372, "symmetry": "A1g", "relative_intensity": null, "raman_active": true, "kinetic_energy": "O 97%"}, {"frequency_cm-1": 375, "symmetry": "Eu (⊥ c)", "relative_intensity": 2, "raman_active": false, "kinetic_energy": "O 95%"}, {"frequency_cm-1": 422, "symmetry": "A2u (∥ c)", "relative_intensity": 4, "raman_active": false, "kinetic_energy": "O 90%"}, {"frequency_cm-1": 453, "symmetry": "A1g", "relative_intensity": null, "raman_active": true, "kinetic_energy": "O 100%"}, {"frequency_cm-1": 484, "symmetry": "A1u", "relative_intensity": null, "raman_active": false, "kinetic_energy": "O 87%", "motion": "stretches Pt–O"}, {"frequency_cm-1": 488, "symmetry": "Eu (⊥ c)", "relative_intensity": 16, "raman_active": false, "kinetic_energy": "O 92%", "motion": "stretches Pt–O"}, {"frequency_cm-1": 505, "symmetry": "Eg", "relative_intensity": null, "raman_active": true, "kinetic_energy": "O 100%", "motion": "stretches Pt–O"}, {"frequency_cm-1": 511, "symmetry": "Eu (⊥ c)", "relative_intensity": 100, "raman_active": false, "kinetic_energy": "O 88%", "motion": "stretches Pt–O"}, {"frequency_cm-1": 546, "symmetry": "A2g", "relative_intensity": null, "raman_active": false, "kinetic_energy": "O 100%", "motion": "stretches Pt–O"}, {"frequency_cm-1": 553, "symmetry": "Eg", "relative_intensity": null, "raman_active": true, "kinetic_energy": "O 100%", "motion": "stretches Pt–O"}, {"frequency_cm-1": 564, "symmetry": "A2u (∥ c)", "relative_intensity": 2, "raman_active": false, "kinetic_energy": "O 92%", "motion": "stretches Pt–O"}, {"frequency_cm-1": 585, "symmetry": "Eg", "relative_intensity": null, "raman_active": true, "kinetic_energy": "O 99%", "motion": "stretches Pt–O"}, {"frequency_cm-1": 598, "symmetry": "Eu (⊥ c)", "relative_intensity": 9, "raman_active": false, "kinetic_energy": "O 94%", "motion": "stretches Pt–O"}, {"frequency_cm-1": 605, "symmetry": "A2u (∥ c)", "relative_intensity": 18, "raman_active": false, "kinetic_energy": "O 96%", "motion": "stretches Pt–O"}, {"frequency_cm-1": 620, "symmetry": "A1g", "relative_intensity": null, "raman_active": true, "kinetic_energy": "O 100%", "motion": "stretches Pt–O"}]}, "structure": {"cell": {"a": 6.322, "c": 16.121}, "sites": [["Sr", "6c", 0, 0, 0.3559], ["Pt", "9d", 0.5, 0, 0.5], ["O", "6c", 0, 0, 0.1082], ["O", "18h", 0.1471, 0.8529, 0.2327]], "relaxed_in": "r²SCAN", "starting_structure": "a calculated one, made by putting other elements into a structure from the Materials Project or the Crystallography Open Database and relaxing it with the learned potential PET-OMat"}, "ground_state": {"method": "r²SCAN", "program": "dft", "energy_above_hull_meV_per_atom": 0, "magnetic_order": "none"}, "notes_on_the_results": {"notes": ["The Born charges, as means over directions and each element's atoms, are 2.61 for Sr, 3.06 for Pt and −1.80 for O. A line's dipole needn't follow from the mean Born charges, since their principal values run from 2.16 to 3.51 for Sr, from 0.83 to 5.71 for Pt and from −2.78 to −0.49 for O.", "The remaining notes are on the crystal's structure and ground state.", "In our tests on compounds of Rh, Ir, Pd, Pt or Au with oxygen or a halogen, so narrow a gap in r²SCAN was typically 45 to 65% narrower than HSE06's, which may itself be too wide."]}, "run_times": {"this_property": ["r²SCAN DFPT Γ-point phonons, permittivity and Born charges with their ground state (13 atoms, 5×5×5 k-mesh, further k-points of its own for the field's response): 32 s on 16 vCPUs (AMD EPYC)."]}}